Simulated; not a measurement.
{"formula": "Ni3CuN", "space_group": "Pm-3m", "property": "electric field gradients and quadrupole couplings", "method": {"name": "r²SCAN", "program": "our DFT code", "known_error": "In our tests on 74 crystals, none a known magnet or with a U, 83 quadrupole couplings lay typically 10% from the measured ones, but small ones can be far off, and in four salts with nearly degenerate d orbitals Fe's Mössbauer splittings were mostly 1.6 to 3 times too large."}, "notes": ["The gradients are for atoms at rest. Vzz is the tensor's principal value of largest size. A coupling is the size of eQVzz/h, for the isotope's tabulated quadrupole moment Q (Stone, IAEA, INDC(NDS)-0833, 2021).", "The gradient at Ni is less sure than the known error says. In our repeats of gradients over 0.3 × 10²¹ V/m² that passed our other checks, our DFT code's and VASP's sizes differed by over a quarter at 17 of 48 sites of Ni and 12 of 44 of Ir, against 4% of all others.", "The gradients are those of the magnetic state, whose order, uneven filling of the orbitals or slight distortion can give a site a gradient or an asymmetry that the structure's symmetry forbids. Where it makes a site's atoms differ, the largest is given. An NQR line leaves out the hyperfine field of that order, which would split it."], "caution": "The crystal's structure or ground state is in some doubt; see the notes after the results.", "structure": {"cell": {"a": 3.702}, "sites": [["Ni", "3c", 0, 0.5, 0.5], ["Cu", "1a", 0, 0, 0], ["N", "1b", 0.5, 0.5, 0.5]], "relaxed_in": "r²SCAN", "starting_structure": "a calculated one from the Materials Project"}, "values": {"sites": {"Ni": {"Vzz_1e21_V_per_m2": 5.27, "asymmetry": 0.0, "Vzz_axis": "along ⟨100⟩ (towards a neighbouring N)", "isotope": "61Ni", "quadrupole_coupling_size_MHz": 20.6, "highest_NQR_line_MHz": 10.3}, "Cu": {"Vzz_1e21_V_per_m2": 0.0}, "N": {"Vzz_1e21_V_per_m2": 0.0}}}, "ground_state": {"method": "r²SCAN", "program": "our DFT code", "energy_above_hull_meV_per_atom": 0, "magnetic_order": "ferromagnetic"}, "notes_on_the_results": {"notes": ["Among the atoms of Ni, Vzz lies along 3 different directions.", "By Löwdin's projections, Ni's d orbitals hold 8.80 electrons, and dxy + dx²−y² − (dxz + dyz)/2 − dz² is +0.52, with z along the axis of Vzz. These counts move charge from anions to cations, so they compare only between sites with like neighbours, and to about 0.03 electron. A positive imbalance makes Vzz more positive, but uneven p orbitals, which aren't counted, often outweigh it.", "The remaining notes are on the crystal's structure and ground state.", "DFT often gives a metal weak moments that the real one lacks, so this one's may not be real."]}, "run_times": {"this_property": ["Our DFT code, r²SCAN single point with electric field gradients, 2 runs (5 atoms, spin-polarised): 35 s (3,456 k-points) and 66 s (8,788 k-points) on 4 vCPUs (AMD EPYC).", "Our DFT code, r²SCAN single point (5 atoms, 13×13×13 k-mesh, spin-polarised): 27 s on 4 vCPUs (AMD EPYC).", "Together these used 8.5 vCPU-minutes."]}}